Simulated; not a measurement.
{"formula": "Ca2ScRh5Si2", "space_group": "P4/mbm", "property": "relaxed structure and formation energy", "method": {"name": "r²SCAN", "program": "dft", "known_error": "On alloys and other crystals with few anions or none in our tests, it missed measured formation enthalpies by 0.05 eV per atom and volumes by 1.5% on average. Its competing phases and elements may have used any of our builds. Put on one zero, their energies agreed within 0.13 meV per atom in nine of ten, but about one magnetic run in fifty ended in another state."}, "notes": ["A learned potential took the relaxation's first steps, and DFT finished it. No distortion of lower symmetry was looked for, except any that an order of spins or orbitals brings, so the crystal may be unstable against one.", "The hull is built from a list of measured and predicted phases of these elements, in the same method. Most of those were relaxed by a learned potential and then loosely by DFT, which in a few left the potential's cell as it was.", "In our tests the cohesive energies of 22 transition metals missed by 0.4 eV per atom on average, and a compound carries its elements' errors in proportion.", "The states at the Fermi level are averaged over about 0.1 eV.", "A label such as Rh1 counts that element's sites, in the structure's order.", "The formation energy is relative to fcc Ca, hcp Sc (ferromagnetic in r²SCAN, unlike the real metal; the moments lower that metal by about 40 meV per Sc atom), fcc Rh and diamond Si.", "Our list of phases has no other structure of this formula, so none was compared."], "values": {"formation_energy_eV_per_atom": -0.884, "energy_above_hull_meV_per_atom": 23, "cohesive_energy_eV_per_atom": 5.36, "band_gap_eV": 0.0, "states_at_fermi_level_per_eV_per_atom": 0.34, "unenhanced_sommerfeld_coefficient_mJ_per_K2_per_mol_of_atoms": 0.79, "density_g_per_cm3": 6.97, "volume_Å3_per_atom": 16.57, "magnetic_order": "none", "dimensions_of_bonding": 3, "is_polar": false, "nearest_neighbours_Å": {"Rh–Si": 2.36, "Sc–Rh": 2.81, "Ca–Si": 2.87}, "neighbours": {"Ca": "3 Si (1 at 2.87 and 2 at 3.05 Å), 10 Rh (2 at 2.97, 4 at 3.09 and 4 at 3.14 Å) and 2 Ca at 3.27 Å", "Sc": "8 Rh at 2.81 Å and 2 Sc at 3.27 Å", "Rh1": "4 Si at 2.42 Å, 4 Rh at 2.94 Å and 4 Ca at 2.97 Å", "Rh2": "2 Si at 2.36 Å (88° apart), 2 Sc at 2.81 Å, 2 Rh at 2.94 and 3.06 Å and 4 Ca (2 at 3.09 and 2 at 3.14 Å)", "Si": "6 Rh (4 at 2.36 and 2 at 2.42 Å) and 3 Ca (1 at 2.87 and 2 at 3.05 Å)"}, "shortest_distances_of_other_pairs_Å": {"Si–Si": 3.27, "Ca–Sc": 3.72, "Sc–Si": 3.98}, "lowest_mixture_of_other_formulas": [{"formula": "CaRh2Si", "space_group": "P6_3/mmc", "share_of_atoms": 0.8, "formation_energy_eV_per_atom": -0.865, "structure_is_from": "OQMD"}, {"formula": "ScRh", "space_group": "Pm-3m", "share_of_atoms": 0.2, "formation_energy_eV_per_atom": -1.075, "structure_is_from": "the Materials Project"}], "energy_above_that_mixture_meV_per_atom": 23}, "structure": {"cell": {"a": 10.07, "c": 3.269}, "sites": [["Ca", "4g", 0.1737, 0.6737, 0], ["Sc", "2a", 0, 0, 0], ["Rh", "2c", 0, 0.5, 0.5], ["Rh", "8j", 0.069, 0.2158, 0.5], ["Si", "4g", 0.375, 0.875, 0]], "relaxed_in": "r²SCAN", "before_relaxation": {"source": "a calculated one from the Alexandria database", "space_group": "P4/mbm", "cell": {"a": 10.144, "c": 3.285}, "sites": [["Ca", "4g", 0.1734, 0.6734, 0], ["Sc", "2a", 0, 0, 0], ["Rh", "2c", 0, 0.5, 0.5], ["Rh", "8j", 0.0689, 0.2145, 0.5], ["Si", "4g", 0.374, 0.874, 0]]}}, "notes_on_the_results": {"notes": ["No lower state came from starting with parallel spins."]}, "run_times": {"relaxation_and_ground_state": ["The learned potential PET-MAD, first guess at the structure, which DFT may not use (20 atoms): 12 s on 4 vCPUs (AMD EPYC).", "r²SCAN single point, 2 runs (20 atoms): 18 s (108 k-points, light settings) and 47 s (32 k-points, spin-polarised) on 4 vCPUs (Intel Xeon).", "r²SCAN single point, 3 runs (20 atoms): from 9 s to 17 s (both of those: 108 k-points, spin-polarised, light settings) on 16 vCPUs, summing to 39 s.", "r²SCAN relaxation, 2 runs (20 atoms): 12 s (256 k-points, 3 steps) and 17 s (112 k-points, 5 steps) on 16 vCPUs.", "r²SCAN single point with band energies (20 atoms, 144 k-points, bands at 84 k-points): 36 s on 16 vCPUs (Intel Xeon).", "Together these used 33 vCPU-minutes."]}}